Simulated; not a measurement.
{"formula": "BaAg6In12", "space_group": "R-3m", "property": "electric field gradients and quadrupole couplings", "method": {"name": "r²SCAN", "program": "dft", "known_error": "In our tests on 74 crystals, 83 quadrupole couplings of various elements lay typically 10% from the measured ones, and within 25% four times in five, though small ones can be far off."}, "notes": ["The gradients are for atoms at rest. Vzz is the tensor's principal value of largest size. A coupling is the size of eQVzz/h, for the isotope's tabulated quadrupole moment Q (Stone, IAEA, INDC(NDS)-0833, 2021). A site's number counts its element's sites in the structure's order.", "Spin–orbit coupling is left out, which can move the gradients at and beside In. In our tests it moved some heavy elements' by next to nothing, and Bi's in Bi₂Se₃ by over half."], "caution": "Some of these results are doubtful; see the notes after them.", "values": {"sites": {"Ba": {"Vzz_1e21_V_per_m2": -5.93, "asymmetry": 0.0, "isotope": "137Ba", "quadrupole_coupling_size_MHz": 33.8, "highest_NQR_line_MHz": 16.9}, "Ag": {"Vzz_1e21_V_per_m2": null}, "In1": {"Vzz_1e21_V_per_m2": -3.75, "asymmetry": 0.48, "Vzz_axis": "at right angles to c (towards a neighbouring In)", "isotope": "115In", "quadrupole_coupling_size_MHz": 70.0, "highest_NQR_line_MHz": 11.4}, "In2": {"Vzz_1e21_V_per_m2": 4.11, "asymmetry": 0.1, "Vzz_axis": "at 78° to its shortest bond (to Ag)", "isotope": "115In", "quadrupole_coupling_size_MHz": 76.7, "highest_NQR_line_MHz": 12.8}}}, "structure": {"cell": {"a": 12.868, "c": 9.789}, "sites": [["Ba", "3a", 0, 0, 0], ["Ag", "18h", 0.1448, 0.8552, 0.575], ["In", "18g", 0.3857, 0, 0.5], ["In", "18h", 0.0839, 0.9161, 0.3201]], "relaxed_in": "r²SCAN", "starting_structure": "a calculated one from the Alexandria database"}, "ground_state": {"method": "r²SCAN", "program": "dft", "energy_above_hull_meV_per_atom": 90, "magnetic_order": "none"}, "notes_on_the_results": {"notes": ["In 10²¹ V/m², Vzz comes out as +0.64 (asymmetry 0.07) at Ag. That isn't given as a value, since it changes much with the k-points.", "At In2, a coarser mesh of k-points changes the gradient by 5%.", "By Löwdin's projections, In1's p orbital along the axis of Vzz holds 0.74 electrons, and the two across it 0.70 each on average; In2's p orbital along the axis of Vzz holds 0.61 electrons, and the two across it 0.70 each on average. These counts move charge from anions to cations, so they compare only between sites with like neighbours, and to about 0.03 electron. In our tests an imbalance of under 0.2 electron followed the gradient poorly.", "At Ba, a coarser mesh of k-points may change the gradient by up to a quarter, or by 0.04 × 10²¹ V/m² where it is small."]}, "run_times": {"this_property": ["r²SCAN single point with electric field gradients, 2 runs (19 atoms): 19 s (6×6×6 k-mesh) and 29 s (448 k-points) on 16 vCPUs (Intel Xeon).", "r²SCAN single point (19 atoms, 6×6×6 k-mesh): 35 s on 16 vCPUs (Intel Xeon).", "Together these used 22 vCPU-minutes."]}}